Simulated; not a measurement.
{"formula": "YIn2", "space_group": "I4_1/amd", "property": "optical response and colour of a metal", "method": {"name": "r²SCAN", "program": "dft", "known_error": "In our tests on 21 metals, its reflectance near 633 nm missed the measured one by 4 percentage points in the median, but by 19 to 28 in copper, TiN and AuAl₂, and in an earlier test by 38 in VN."}, "notes": ["The spectrum is that of independent particles, without local fields or spin–orbit coupling. The free electrons' damping isn't calculated, but taken as 0.1 eV. The transitions between bands are smeared by 0.1 eV, and their lifetimes, which would smooth peaks and dips, are left out.", "A reflectance is a flat surface's at normal incidence, and the colour is that of its mirror reflection in daylight. They and ε are means over polarisations. The film is free-standing and has that mean ε, and the sunlight is AM1.5G. The sphere is far smaller than the wavelength, and a value for a range is a mean over photon energy.", "The lowest plasmon is taken as the first energy at which ε₁ rises through zero with an ε₂ under 2, or under 5 if that zero is sharp. The strongest peak of energy loss can lie far higher. Over 8 eV ε₁ often grazes zero, so the plasmon can be many eV wide, and another zero could have counted. Its energy hasn't been tested against measurement."], "caution": "The crystal's structure or ground state is in some doubt; see the notes after the results.", "values": {"unscreened_plasma_energy_of_free_electrons_eV": 3.38, "least_unscreened_plasma_energy_over_polarisations_eV": 2.36, "polarisation_of_plasmon_and_onset": "across c", "lowest_plasmon_eV": 12.28, "interband_onset_eV": null, "reflectance_percent": {"450 nm": 60, "550 nm": 63, "633 nm": 64, "650 nm": 65}, "permittivity_at_633_nm": {"ε1": -8.9, "ε2": 24}, "interband_ε2": {"0.5 eV": 89, "0.75 eV": 62, "1 eV": 48, "1.25 eV": 30, "1.5 eV": 27, "2 eV": 23, "3 eV": 11, "5 eV": 7.8}, "plasmonic_quality_−ε1/ε2_at_633_nm": 0.37, "colour_CIELAB": {"L*": 83, "a*": 0, "b*": 2, "C*": 2}, "sunlight_absorbed_by_an_opaque_piece_percent": 35, "daylight_through_a_10_nm_film_percent": 20, "width_of_hyperbolic_range_eV": 0.0, "absorption_of_a_small_sphere_in_water_um2_per_um3": {"400 to 700 nm": 15, "700 to 1350 nm": 4.4}, "mean_interband_ε2_from_800_to_2500_nm": 48}, "structure": {"origin_choice": 2, "cell": {"a": 4.591, "c": 28.943}, "sites": [["Y", "8e", 0, 0.25, 0.2983], ["In", "8e", 0, 0.25, 0.1235], ["In", "8e", 0, 0.25, 0.7866]], "relaxed_in": "r²SCAN", "starting_structure": "a calculated one, made by putting other elements into a structure from the Materials Project or the Crystallography Open Database and relaxing it with the learned potential PET-OMat"}, "ground_state": {"method": "r²SCAN", "program": "dft", "energy_above_hull_meV_per_atom": 26, "magnetic_order": "none"}, "notes_on_the_results": {"notes": ["The free electrons' plasma energy is 3.38 eV (3.8 across c and 2.4 along c). The plasmon is given for light polarised across c, where the crystal conducts best. That polarisation's ε₁ first rises through zero at 1.41 eV, but with an ε₂ of 23 that is too damped to count as a plasmon. The lowest zero that is sharp, or has little loss, is the plasmon at 12.28 eV.", "Up to 8 eV, the mean ε₂ of the transitions between bands has a local peak of 35 at 1.7 eV. For light polarised across c, the ε₂ of the transitions between bands is already over 1 at 0.3 eV, the lowest energy that is looked at, so no onset is given. A clear window, in which it stays under 1 just above the plasmon, is looked for only where the plasmon lies under 5 eV.", "At 633 nm, depending on the polarisation, it reflects 62% across c and 69% along c, a contrast of 7 points.", "The absorption of a small sphere of it in water has no strong, clear peak between 0.5 and 5 eV, but rises to 69 μm² per μm³ by 5 eV. The sphere's plasmon needs ε₁ near −3.5 and a small ε₂.", "From 0.3 eV, the lowest energy that is looked at, to 0.79 eV, ε₁ is negative for one polarisation and positive for another, and that is the widest of several such stretches. But to count as hyperbolic it has to be larger in size than ε₂ in both, and no such range is 0.05 eV wide. Within that stretch it comes nearest at 0.64 eV, where ε is −39 + 67i across c and 17 + 99i along c.", "The remaining notes are on the crystal's structure and ground state.", "Another structure of this formula, one built by analogy with a form of LuIn₂, in space group Cmmm, lies 9 meV per atom below the crystal."]}, "run_times": {"this_property": ["r²SCAN single point with independent-particle optics (12 atoms, 200 k-points, 182 bands, k·p interpolation between the k-points): 2.3 min on 4 vCPUs (AMD EPYC)."]}}